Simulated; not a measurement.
{"series": "Wet etching by HF, with 3 further water molecules: Si–Cl, with OH or OSiH₃ on the centre", "what_changes": "the number of OSiH₃ groups on the centre", "about": "These values are gathered from the members' own records, and the series may have further members that aren't given here. A pair of members is compared in the methods that have both. The methods disagree on it if two put it in opposite orders, each by more than any stated margin, and it's otherwise too close to tell if one is within that margin. Signs are counted likewise. A percentage is null where the mean size is within the margin. Agreement between methods doesn't show that they're right.", "quantities": [{"quantity": "the free-energy barrier at 25 °C, in kJ/mol, as the largest rise from the separate reactants, their complex or an intermediate", "methods_and_checks": ["Each cluster is a free molecule, whose name gives the bond that breaks after a dash, or as atoms 1 and 2 of its SMILES, and one step's rate isn't a film's etch rate. The functionals' values are def2-TZVPD single points by PySCF 2.15.1, in SMD water unless another continuum is named, on B3LYP-D4's structures, which a learned potential proposed, and with B3LYP-D4's vibrations. Any CCSD(T) is Psi4 1.11's DLPNO, with MP2's correction to the basis limit and ωB97M-V's solvation. The separate reactants are the cluster alone, and the etchant with its waters, each at 1 mol/L but for water, which is pure. Every method's barrier is along the path whose top is the lowest found by ωB97M-V, though it may start from a minimum beside that path, and every method's highest free energy is on that same path, which needn't be the lowest by the other methods. These calculations missed their check against measurements. ωB97M-V's barriers are 13 kJ/mol (17%) off on average for molecules in water, and order 49 of 53 clearly different pairs rightly, but its differences are about as far off as the measured ones are large. Against films' etch rates it's 27 kJ/mol (30%) off for Si, Ge and their compounds, and 44 (54%) too low for metals' oxides. It orders only 24 of 35 clear pairs of films rightly, and wrongly makes nitride faster than silica in dilute HF, and Ge slower than Si in H₂O₂."], "members": [{"member": "Si(OH)₃–Cl", "note": "Direct.", "ωB97M-V": 46.1, "PBE0-D3(BJ)": 49.0, "r²SCAN-D4": 41.0, "LC-ωPBE-D3(BJ)": 49.9, "CCSD(T)": 54.1, "ωB97M-V in C-PCM": 50.7}, {"member": "Si(OSiH₃)(OH)₂–Cl", "note": "Associative.", "ωB97M-V": 43.1, "PBE0-D3(BJ)": 45.7, "r²SCAN-D4": 38.4, "LC-ωPBE-D3(BJ)": 45.2, "CCSD(T)": 54.0, "ωB97M-V in C-PCM": 47.7}, {"member": "Si(OSiH₃)₂(OH)–Cl", "note": "Associative.", "ωB97M-V": 45.1, "PBE0-D3(BJ)": 49.4, "r²SCAN-D4": 40.5, "LC-ωPBE-D3(BJ)": 48.4, "ωB97M-V in C-PCM": 51.7}, {"member": "Si(OSiH₃)₃–Cl", "note": "Direct.", "ωB97M-V": 50.9, "PBE0-D3(BJ)": 58.3, "r²SCAN-D4": 49.9, "LC-ωPBE-D3(BJ)": 55.2, "ωB97M-V in C-PCM": 63.0}], "agreement": {"margin": 4.0, "all methods": {"on_each_member's_sign": {"agree": 4, "disagree": 0}, "on_each_pair's_order": {"agree": 3, "disagree": 0, "too_close_to_tell": 3}}, "PBE0-D3(BJ) against ωB97M-V": {"on_each_member's_sign": {"agree": 4, "disagree": 0}, "on_each_pair's_order": {"agree": 3, "disagree": 0, "too_close_to_tell": 3}, "mean_difference": 4.3, "mean_absolute_difference_as_percent_of_the_mean_size": 9.3, "mean_absolute_difference_in_changes_between_members_as_percent_of_their_mean_size": 64.8}, "r²SCAN-D4 against ωB97M-V": {"on_each_member's_sign": {"agree": 4, "disagree": 0}, "on_each_pair's_order": {"agree": 3, "disagree": 0, "too_close_to_tell": 3}, "mean_difference": -3.85, "mean_absolute_difference_as_percent_of_the_mean_size": 8.3, "mean_absolute_difference_in_changes_between_members_as_percent_of_their_mean_size": 50.8}, "LC-ωPBE-D3(BJ) against ωB97M-V": {"on_each_member's_sign": {"agree": 4, "disagree": 0}, "on_each_pair's_order": {"agree": 3, "disagree": 0, "too_close_to_tell": 3}, "mean_difference": 3.38, "mean_absolute_difference_as_percent_of_the_mean_size": 7.3, "mean_absolute_difference_in_changes_between_members_as_percent_of_their_mean_size": 29.1}, "ωB97M-V in C-PCM against ωB97M-V": {"on_each_member's_sign": {"agree": 4, "disagree": 0}, "on_each_pair's_order": {"agree": 3, "disagree": 0, "too_close_to_tell": 3}, "mean_difference": 6.98, "mean_absolute_difference_as_percent_of_the_mean_size": 15.1, "mean_absolute_difference_in_changes_between_members_as_percent_of_their_mean_size": 100.4}, "CCSD(T) against ωB97M-V": {"on_each_member's_sign": {"agree": 2, "disagree": 0}, "on_each_pair's_order": {"agree": 0, "disagree": 0, "too_close_to_tell": 1}, "mean_difference": 9.45, "mean_absolute_difference_as_percent_of_the_mean_size": 21.2, "mean_absolute_difference_in_changes_between_members_as_percent_of_their_mean_size": null}}}, {"quantity": "the path's highest free energy above the separate reactants at 25 °C, in kJ/mol", "methods_and_checks": ["Each cluster is a free molecule, whose name gives the bond that breaks after a dash, or as atoms 1 and 2 of its SMILES, and one step's rate isn't a film's etch rate. The functionals' values are def2-TZVPD single points by PySCF 2.15.1, in SMD water unless another continuum is named, on B3LYP-D4's structures, which a learned potential proposed, and with B3LYP-D4's vibrations. Any CCSD(T) is Psi4 1.11's DLPNO, with MP2's correction to the basis limit and ωB97M-V's solvation. The separate reactants are the cluster alone, and the etchant with its waters, each at 1 mol/L but for water, which is pure. Every method's barrier is along the path whose top is the lowest found by ωB97M-V, though it may start from a minimum beside that path, and every method's highest free energy is on that same path, which needn't be the lowest by the other methods. These calculations missed their check against measurements. ωB97M-V's barriers are 13 kJ/mol (17%) off on average for molecules in water, and order 49 of 53 clearly different pairs rightly, but its differences are about as far off as the measured ones are large. Against films' etch rates it's 27 kJ/mol (30%) off for Si, Ge and their compounds, and 44 (54%) too low for metals' oxides. It orders only 24 of 35 clear pairs of films rightly, and wrongly makes nitride faster than silica in dilute HF, and Ge slower than Si in H₂O₂."], "members": [{"member": "Si(OH)₃–Cl", "ωB97M-V": 46.1, "PBE0-D3(BJ)": 49.0, "r²SCAN-D4": 41.0, "LC-ωPBE-D3(BJ)": 49.9, "CCSD(T)": 54.1, "ωB97M-V in C-PCM": 50.7}, {"member": "Si(OSiH₃)(OH)₂–Cl", "ωB97M-V": 43.1, "PBE0-D3(BJ)": 45.7, "r²SCAN-D4": 38.4, "LC-ωPBE-D3(BJ)": 45.2, "CCSD(T)": 54.0, "ωB97M-V in C-PCM": 47.7}, {"member": "Si(OSiH₃)₂(OH)–Cl", "ωB97M-V": 45.1, "PBE0-D3(BJ)": 49.4, "r²SCAN-D4": 40.5, "LC-ωPBE-D3(BJ)": 48.4, "ωB97M-V in C-PCM": 51.7}, {"member": "Si(OSiH₃)₃–Cl", "ωB97M-V": 50.9, "PBE0-D3(BJ)": 58.3, "r²SCAN-D4": 49.9, "LC-ωPBE-D3(BJ)": 55.2, "ωB97M-V in C-PCM": 63.0}], "agreement": {"margin": 4.0, "all methods": {"on_each_member's_sign": {"agree": 4, "disagree": 0}, "on_each_pair's_order": {"agree": 3, "disagree": 0, "too_close_to_tell": 3}}, "PBE0-D3(BJ) against ωB97M-V": {"on_each_member's_sign": {"agree": 4, "disagree": 0}, "on_each_pair's_order": {"agree": 3, "disagree": 0, "too_close_to_tell": 3}, "mean_difference": 4.3, "mean_absolute_difference_as_percent_of_the_mean_size": 9.3, "mean_absolute_difference_in_changes_between_members_as_percent_of_their_mean_size": 64.8}, "r²SCAN-D4 against ωB97M-V": {"on_each_member's_sign": {"agree": 4, "disagree": 0}, "on_each_pair's_order": {"agree": 3, "disagree": 0, "too_close_to_tell": 3}, "mean_difference": -3.85, "mean_absolute_difference_as_percent_of_the_mean_size": 8.3, "mean_absolute_difference_in_changes_between_members_as_percent_of_their_mean_size": 50.8}, "LC-ωPBE-D3(BJ) against ωB97M-V": {"on_each_member's_sign": {"agree": 4, "disagree": 0}, "on_each_pair's_order": {"agree": 3, "disagree": 0, "too_close_to_tell": 3}, "mean_difference": 3.38, "mean_absolute_difference_as_percent_of_the_mean_size": 7.3, "mean_absolute_difference_in_changes_between_members_as_percent_of_their_mean_size": 29.1}, "ωB97M-V in C-PCM against ωB97M-V": {"on_each_member's_sign": {"agree": 4, "disagree": 0}, "on_each_pair's_order": {"agree": 3, "disagree": 0, "too_close_to_tell": 3}, "mean_difference": 6.98, "mean_absolute_difference_as_percent_of_the_mean_size": 15.1, "mean_absolute_difference_in_changes_between_members_as_percent_of_their_mean_size": 100.4}, "CCSD(T) against ωB97M-V": {"on_each_member's_sign": {"agree": 2, "disagree": 0}, "on_each_pair's_order": {"agree": 0, "disagree": 0, "too_close_to_tell": 1}, "mean_difference": 9.45, "mean_absolute_difference_as_percent_of_the_mean_size": 21.2, "mean_absolute_difference_in_changes_between_members_as_percent_of_their_mean_size": null}}}, {"quantity": "the free energy of the whole reaction with the neutral reagent, between separate molecules with no explicit water at 25 °C, in kJ/mol", "methods_and_checks": ["Each cluster is a free molecule, whose name gives the bond that breaks after a dash, or as atoms 1 and 2 of its SMILES, and one step's rate isn't a film's etch rate. The functionals' values are def2-TZVPD single points by PySCF 2.15.1, in SMD water unless another continuum is named, on B3LYP-D4's structures, which a learned potential proposed, and with B3LYP-D4's vibrations. Any CCSD(T) is Psi4 1.11's DLPNO, with MP2's correction to the basis limit and ωB97M-V's solvation. The separate reactants are the cluster alone, and the etchant with its waters, each at 1 mol/L but for water, which is pure.", "Against eight measured equilibria, ωB97M-V's net reactions are 28 kJ/mol (109%) too favourable for the four in which HF replaces a borate's OH, and 6 (47%) off on average for the rest.", "Against the NBS tables (Wagman et al., J. Phys. Chem. Ref. Data 11, Suppl. 2, 1982), ωB97M-V in SMD hydrates a lone HF 14 kJ/mol (43%) too weakly, and a water 4 kJ/mol (16%) too strongly, which by itself makes the side with HF too high."], "members": [{"member": "Si(OH)₃–Cl", "ωB97M-V": -43.9, "PBE0-D3(BJ)": -37.5, "r²SCAN-D4": -45.6, "LC-ωPBE-D3(BJ)": -41.1, "CCSD(T)": -45.4, "ωB97M-V in C-PCM": -47.0}, {"member": "Si(OSiH₃)(OH)₂–Cl", "ωB97M-V": -44.6, "PBE0-D3(BJ)": -38.0, "r²SCAN-D4": -46.5, "LC-ωPBE-D3(BJ)": -41.2, "CCSD(T)": -45.8, "ωB97M-V in C-PCM": -48.1}, {"member": "Si(OSiH₃)₂(OH)–Cl", "ωB97M-V": -44.0, "PBE0-D3(BJ)": -37.7, "r²SCAN-D4": -46.3, "LC-ωPBE-D3(BJ)": -40.5, "CCSD(T)": -45.1, "ωB97M-V in C-PCM": -47.2}, {"member": "Si(OSiH₃)₃–Cl", "ωB97M-V": -41.6, "PBE0-D3(BJ)": -35.3, "r²SCAN-D4": -44.4, "LC-ωPBE-D3(BJ)": -37.8, "CCSD(T)": -42.4, "ωB97M-V in C-PCM": -45.1}], "agreement": {"margin": 4.0, "all methods": {"on_each_member's_sign": {"agree": 4, "disagree": 0}, "on_each_pair's_order": {"agree": 0, "disagree": 0, "too_close_to_tell": 6}}, "PBE0-D3(BJ) against ωB97M-V": {"on_each_member's_sign": {"agree": 4, "disagree": 0}, "on_each_pair's_order": {"agree": 0, "disagree": 0, "too_close_to_tell": 6}, "mean_difference": 6.4, "mean_absolute_difference_as_percent_of_the_mean_size": 14.7, "mean_absolute_difference_in_changes_between_members_as_percent_of_their_mean_size": null}, "r²SCAN-D4 against ωB97M-V": {"on_each_member's_sign": {"agree": 4, "disagree": 0}, "on_each_pair's_order": {"agree": 0, "disagree": 0, "too_close_to_tell": 6}, "mean_difference": -2.17, "mean_absolute_difference_as_percent_of_the_mean_size": 5.0, "mean_absolute_difference_in_changes_between_members_as_percent_of_their_mean_size": null}, "LC-ωPBE-D3(BJ) against ωB97M-V": {"on_each_member's_sign": {"agree": 4, "disagree": 0}, "on_each_pair's_order": {"agree": 0, "disagree": 0, "too_close_to_tell": 6}, "mean_difference": 3.38, "mean_absolute_difference_as_percent_of_the_mean_size": 7.8, "mean_absolute_difference_in_changes_between_members_as_percent_of_their_mean_size": null}, "CCSD(T) against ωB97M-V": {"on_each_member's_sign": {"agree": 4, "disagree": 0}, "on_each_pair's_order": {"agree": 0, "disagree": 0, "too_close_to_tell": 6}, "mean_difference": -1.15, "mean_absolute_difference_as_percent_of_the_mean_size": 2.6, "mean_absolute_difference_in_changes_between_members_as_percent_of_their_mean_size": null}, "ωB97M-V in C-PCM against ωB97M-V": {"on_each_member's_sign": {"agree": 4, "disagree": 0}, "on_each_pair's_order": {"agree": 0, "disagree": 0, "too_close_to_tell": 6}, "mean_difference": -3.33, "mean_absolute_difference_as_percent_of_the_mean_size": 7.6, "mean_absolute_difference_in_changes_between_members_as_percent_of_their_mean_size": null}}}]}